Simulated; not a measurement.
{"material": "amorphous GaNdO₃ on 4H-SiC", "family": "amorphous insulators on GaN and silicon carbide", "design": {"channel": "4H-SiC", "host": "Nd", "guest": "Ga", "share": 0.5, "nitrogen": 0}, "what": "one periodic stack of amorphous GaNdO₃ and 4H-SiC(0001), with two interfaces", "formula": "Ga20Nd20C120H24O72Si120", "method": "Quenched from the melt with the learned potential PET-MAD, and partly relaxed in r²SCAN (our DFT code) with the channel's inner planes held. The barriers use this stack's line-up, HSE06 edges for the channel, and dielectric-dependent PBE0 edges for the vibrating glass. The channel is two mirrored halves, whose backs are capped with hydrogen and face each other across a gap.", "check_against_measurements": {"summary": "Barriers for holes were compared with 18 photoemission values from three groups, mostly of simple oxides on GaN. A change of insulator within one group's values was 0.63 eV off, against 1.03 eV for predicting no change, but among the metal oxides alone it was hardly better than predicting no change. Barriers for electrons failed the same check (1.6 eV off, no better than no change), and oxynitrides, the interface's own dipole and the other properties are unchecked.", "properties": {"barrier for holes": {"bar": "missed, with an error in a change of 0.63 eV, where 0.5 was allowed and predicting no change gives 1.03", "least_change_taken_as_resolved": "0.65 eV"}}, "failed": {"barrier for electrons": "an error in a change of 1.63 eV, against a bar of 0.50 and 1.60 for predicting no change"}}, "known_limit": "Against 12 measured cases on GaN and SiC, ten of this method's conduction edges were within about 0.8 eV, as often high as low. MgO's was about 3 eV too low, and that of an oxide of Al and Ti 1.5 eV too high. So a change in the barrier for electrons between insulators was no better than predicting none. Where our DFT code holds a lanthanide's 4f shell in the core, it uses pslibrary's PAW files with an added f projector. That projector was set by agreement with VASP, so a repeat in VASP isn't wholly independent.", "caveats": ["The learned potential treated Nd as La. DFT has Nd with its 4f shell in the core, so the edges leave out any 4f levels.", "By our own rule, a cell is partly crystallised if its cations' strongest Bragg peak is over half a perfect crystal's. Glassy ones have 0.15 to 0.4 of it, and some lie between.", "The hybrid's gaps of these glasses can miss those of real films by about 2 eV either way. Silica's is 9.9 eV against a measured 8.9 (Afanas'ev and Stesmans, 2000), and MgO's barriers on GaN are 2.3 eV for holes and 0.1 for electrons, against a measured 1.2 and 2.8 (Supardan and colleagues, 2019)."], "quench_ps": 13.8, "partly_crystallised": false, "strongest_bragg_peak_of_the_cations": 0.225, "barriers_ev": {"electrons": -0.262, "holes": 2.288}, "r2scan_gap_at_one_k_point_ev": 2.296, "largest_force_left_ev_angstrom": 0.53, "structure_from_learned_potential": {"lattice_angstrom": [[9.228, 5.328, 0.0], [-9.228, 5.328, 0.0], [0.0, 0.0, 46.131]], "sites_fractional": [["Si", 0.9963, 0.5025, 0.5946], ["Si", 0.166, 0.8337, 0.5941], ["Si", 0.0005, 0.0004, 0.5932], ["Si", 0.1668, 0.3335, 0.5925], ["Si", 0.3342, 0.6704, 0.5947], ["Si", 0.3364, 0.1679, 0.5932], ["Si", 0.5014, 0.5063, 0.596], ["Si", 0.6707, 0.8433, 0.5957], ["Si", 0.5024, 0.0022, 0.5938], ["Si", 0.6605, 0.3291, 0.5937], ["Si", 0.8318, 0.6691, 0.5956], ["Si", 0.8373, 0.1737, 0.5929], ["C", 0.1669, 0.6676, 0.5809], ["C", 0.3351, 0.0012, 0.5806], ["C", 0.1684, 0.1668, 0.58], ["C", 0.3344, 0.5034, 0.5815], ["C", 0.5012, 0.8353, 0.5811], ["C", 0.4987, 0.3379, 0.5807], ["C", 0.6671, 0.6726, 0.582], ["C", 0.836, 0.0045, 0.5804], ["C", 0.6671, 0.1674, 0.5798], ["C", 0.8286, 0.5002, 0.5813], ["C", 0.999, 0.8329, 0.5808], ["C", 0.0027, 0.3387, 0.58], ["Si", 0.1668, 0.6666, 0.5397], ["Si", 0.3337, 0.0001, 0.5394], ["Si", 0.1669, 0.1664, 0.5391], ["Si", 0.3339, 0.501, 0.5398], ["Si", 0.5003, 0.8335, 0.5397], ["Si", 0.4998, 0.3347, 0.5396], ["Si", 0.6667, 0.6678, 0.5403], ["Si", 0.8334, 0.0003, 0.5394], ["Si", 0.6666, 0.1667, 0.5392], ["Si", 0.8323, 0.5001, 0.5399], ["Si", 0.9994, 0.8327, 0.5396], ["Si", 0.0004, 0.3344, 0.5393], ["C", 0.1667, 0.5, 0.5259], ["C", 0.3333, 0.8333, 0.5259], ["C", 0.1667, 1.0, 0.5259], ["C", 0.3333, 0.3333, 0.5259], ["C", 0.5, 0.6667, 0.5259], ["C", 0.5, 0.1667, 0.5259], ["C", 0.6667, 0.5, 0.5259], ["C", 0.8333, 0.8333, 0.5259], ["C", 0.6667, 1.0, 0.5259], ["C", 0.8333, 0.3333, 0.5259], ["C", 0.0, 0.6667, 0.5259], ["C", 0.0, 0.1667, 0.5259], ["Si", 0.1667, 0.5, 0.4849], ["Si", 0.3333, 0.8333, 0.4849], ["Si", 0.1667, 1.0, 0.4849], ["Si", 0.3333, 0.3333, 0.4849], ["Si", 0.5, 0.6667, 0.4849], ["Si", 0.5, 0.1667, 0.4849], ["Si", 0.6667, 0.5, 0.4849], ["Si", 0.8333, 0.8333, 0.4849], ["Si", 0.6667, 1.0, 0.4849], ["Si", 0.8333, 0.3333, 0.4849], ["Si", 0.0, 0.6667, 0.4849], ["Si", 0.0, 0.1667, 0.4849], ["C", 0.1667, 0.6667, 0.4712], ["C", 0.3333, 0.0, 0.4712], ["C", 0.1667, 0.1667, 0.4712], ["C", 0.3333, 0.5, 0.4712], ["C", 0.5, 0.8333, 0.4712], ["C", 0.5, 0.3333, 0.4712], ["C", 0.6667, 0.6667, 0.4712], ["C", 0.8333, 0.0, 0.4712], ["C", 0.6667, 0.1667, 0.4712], ["C", 0.8333, 0.5, 0.4712], ["C", 0.0, 0.8333, 0.4712], ["C", 0.0, 0.3333, 0.4712], ["Si", 0.1667, 0.6667, 0.4303], ["Si", 0.3333, 0.0, 0.4303], ["Si", 0.1667, 0.1667, 0.4303], ["Si", 0.3333, 0.5, 0.4303], ["Si", 0.5, 0.8333, 0.4303], ["Si", 0.5, 0.3333, 0.4303], ["Si", 0.6667, 0.6667, 0.4303], ["Si", 0.8333, 0.0, 0.4303], ["Si", 0.6667, 0.1667, 0.4303], ["Si", 0.8333, 0.5, 0.4303], ["Si", 0.0, 0.8333, 0.4303], ["Si", 0.0, 0.3333, 0.4303], ["C", 1.0, 0.5, 0.4168], ["C", 0.1667, 0.8333, 0.4168], ["C", 0.0, 0.0, 0.4168], ["C", 0.1667, 0.3333, 0.4168], ["C", 0.3333, 0.6667, 0.4168], ["C", 0.3333, 0.1667, 0.4168], ["C", 0.5, 0.5, 0.4168], ["C", 0.6667, 0.8333, 0.4168], ["C", 0.5, 1.0, 0.4168], ["C", 0.6667, 0.3333, 0.4168], ["C", 0.8333, 0.6667, 0.4168], ["C", 0.8333, 0.1667, 0.4168], ["Si", 1.0, 0.5, 0.3757], ["Si", 0.1667, 0.8333, 0.3757], ["Si", 0.0, 0.0, 0.3757], ["Si", 0.1667, 0.3333, 0.3757], ["Si", 0.3333, 0.6667, 0.3757], ["Si", 0.3333, 0.1667, 0.3757], ["Si", 0.5, 0.5, 0.3757], ["Si", 0.6667, 0.8333, 0.3757], ["Si", 0.5, 1.0, 0.3757], ["Si", 0.6667, 0.3333, 0.3757], ["Si", 0.8333, 0.6667, 0.3757], ["Si", 0.8333, 0.1667, 0.3757], ["C", 0.1667, 0.6667, 0.3621], ["C", 0.3333, 0.0, 0.3621], ["C", 0.1667, 0.1667, 0.3621], ["C", 0.3333, 0.5, 0.3621], ["C", 0.5, 0.8333, 0.3621], ["C", 0.5, 0.3333, 0.3621], ["C", 0.6667, 0.6667, 0.3621], ["C", 0.8333, 0.0, 0.3621], ["C", 0.6667, 0.1667, 0.3621], ["C", 0.8333, 0.5, 0.3621], ["C", 0.0, 0.8333, 0.3621], ["C", 0.0, 0.3333, 0.3621], ["H", 0.1667, 0.6667, 0.3389], ["H", 0.3333, 0.0, 0.3389], ["H", 0.1667, 0.1667, 0.3389], ["H", 0.3333, 0.5, 0.3389], ["H", 0.5, 0.8333, 0.3389], ["H", 0.5, 0.3333, 0.3389], ["H", 0.6667, 0.6667, 0.3389], ["H", 0.8333, 0.0, 0.3389], ["H", 0.6667, 0.1667, 0.3389], ["H", 0.8333, 0.5, 0.3389], ["H", 0.0, 0.8333, 0.3389], ["H", 0.0, 0.3333, 0.3389], ["Si", 0.997, 0.5, 0.9986], ["Si", 0.1651, 0.834, 0.9996], ["Si", 0.9993, 0.0065, 0.9992], ["Si", 0.1704, 0.3357, 0.9985], ["Si", 0.3315, 0.6651, 0.9988], ["Si", 0.3309, 0.1666, 0.9994], ["Si", 0.5016, 0.5029, 0.0004], ["Si", 0.6658, 0.8323, 0.0007], ["Si", 0.4936, 0.9952, 0.0001], ["Si", 0.6646, 0.3319, 0.0017], ["Si", 0.8362, 0.6692, 0.0017], ["Si", 0.8231, 0.1588, 0.9995], ["C", 0.1647, 0.6657, 0.0127], ["C", 0.331, 0.9995, 0.0134], ["C", 0.1663, 0.1689, 0.0133], ["C", 0.3339, 0.501, 0.0133], ["C", 0.4983, 0.8314, 0.0134], ["C", 0.4983, 0.3342, 0.0135], ["C", 0.6683, 0.6678, 0.0139], ["C", 0.8308, 0.9991, 0.0138], ["C", 0.6614, 0.163, 0.0138], ["C", 0.8329, 0.5004, 0.014], ["C", 0.0006, 0.8379, 0.0132], ["C", 0.9966, 0.3303, 0.0112], ["Si", 0.1664, 0.6664, 0.0541], ["Si", 0.3329, 0.9999, 0.0544], ["Si", 0.1666, 0.1672, 0.0543], ["Si", 0.3331, 0.5, 0.0543], ["Si", 0.4995, 0.8329, 0.0545], ["Si", 0.4992, 0.3334, 0.0546], ["Si", 0.6668, 0.6669, 0.0549], ["Si", 0.8331, 0.0001, 0.0547], ["Si", 0.6657, 0.1656, 0.0547], ["Si", 0.8337, 0.5002, 0.0549], ["Si", 0.0005, 0.8347, 0.0545], ["Si", 0.9995, 0.3327, 0.0536], ["C", 0.1667, 0.5, 0.0681], ["C", 0.3333, 0.8333, 0.0681], ["C", 0.1667, 1.0, 0.0681], ["C", 0.3333, 0.3333, 0.0681], ["C", 0.5, 0.6667, 0.0681], ["C", 0.5, 0.1667, 0.0681], ["C", 0.6667, 0.5, 0.0681], ["C", 0.8333, 0.8333, 0.0681], ["C", 0.6667, 1.0, 0.0681], ["C", 0.8333, 0.3333, 0.0681], ["C", 0.0, 0.6667, 0.0681], ["C", 0.0, 0.1667, 0.0681], ["Si", 0.1667, 0.5, 0.1092], ["Si", 0.3333, 0.8333, 0.1092], ["Si", 0.1667, 1.0, 0.1092], ["Si", 0.3333, 0.3333, 0.1092], ["Si", 0.5, 0.6667, 0.1092], ["Si", 0.5, 0.1667, 0.1092], ["Si", 0.6667, 0.5, 0.1092], ["Si", 0.8333, 0.8333, 0.1092], ["Si", 0.6667, 1.0, 0.1092], ["Si", 0.8333, 0.3333, 0.1092], ["Si", 0.0, 0.6667, 0.1092], ["Si", 0.0, 0.1667, 0.1092], ["C", 0.1667, 0.6667, 0.1228], ["C", 0.3333, 0.0, 0.1228], ["C", 0.1667, 0.1667, 0.1228], ["C", 0.3333, 0.5, 0.1228], ["C", 0.5, 0.8333, 0.1228], ["C", 0.5, 0.3333, 0.1228], ["C", 0.6667, 0.6667, 0.1228], ["C", 0.8333, 0.0, 0.1228], ["C", 0.6667, 0.1667, 0.1228], ["C", 0.8333, 0.5, 0.1228], ["C", 0.0, 0.8333, 0.1228], ["C", 0.0, 0.3333, 0.1228], ["Si", 0.1667, 0.6667, 0.1638], ["Si", 0.3333, 0.0, 0.1638], ["Si", 0.1667, 0.1667, 0.1638], ["Si", 0.3333, 0.5, 0.1638], ["Si", 0.5, 0.8333, 0.1638], ["Si", 0.5, 0.3333, 0.1638], ["Si", 0.6667, 0.6667, 0.1638], ["Si", 0.8333, 0.0, 0.1638], ["Si", 0.6667, 0.1667, 0.1638], ["Si", 0.8333, 0.5, 0.1638], ["Si", 0.0, 0.8333, 0.1638], ["Si", 0.0, 0.3333, 0.1638], ["C", 1.0, 0.5, 0.1773], ["C", 0.1667, 0.8333, 0.1773], ["C", 0.0, 0.0, 0.1773], ["C", 0.1667, 0.3333, 0.1773], ["C", 0.3333, 0.6667, 0.1773], ["C", 0.3333, 0.1667, 0.1773], ["C", 0.5, 0.5, 0.1773], ["C", 0.6667, 0.8333, 0.1773], ["C", 0.5, 1.0, 0.1773], ["C", 0.6667, 0.3333, 0.1773], ["C", 0.8333, 0.6667, 0.1773], ["C", 0.8333, 0.1667, 0.1773], ["Si", 1.0, 0.5, 0.2183], ["Si", 0.1667, 0.8333, 0.2183], ["Si", 0.0, 0.0, 0.2183], ["Si", 0.1667, 0.3333, 0.2183], ["Si", 0.3333, 0.6667, 0.2183], ["Si", 0.3333, 0.1667, 0.2183], ["Si", 0.5, 0.5, 0.2183], ["Si", 0.6667, 0.8333, 0.2183], ["Si", 0.5, 1.0, 0.2183], ["Si", 0.6667, 0.3333, 0.2183], ["Si", 0.8333, 0.6667, 0.2183], ["Si", 0.8333, 0.1667, 0.2183], ["C", 0.1667, 0.6667, 0.232], ["C", 0.3333, 0.0, 0.232], ["C", 0.1667, 0.1667, 0.232], ["C", 0.3333, 0.5, 0.232], ["C", 0.5, 0.8333, 0.232], ["C", 0.5, 0.3333, 0.232], ["C", 0.6667, 0.6667, 0.232], ["C", 0.8333, 0.0, 0.232], ["C", 0.6667, 0.1667, 0.232], ["C", 0.8333, 0.5, 0.232], ["C", 0.0, 0.8333, 0.232], ["C", 0.0, 0.3333, 0.232], ["H", 0.1667, 0.6667, 0.2552], ["H", 0.3333, 0.0, 0.2552], ["H", 0.1667, 0.1667, 0.2552], ["H", 0.3333, 0.5, 0.2552], ["H", 0.5, 0.8333, 0.2552], ["H", 0.5, 0.3333, 0.2552], ["H", 0.6667, 0.6667, 0.2552], ["H", 0.8333, 0.0, 0.2552], ["H", 0.6667, 0.1667, 0.2552], ["H", 0.8333, 0.5, 0.2552], ["H", 0.0, 0.8333, 0.2552], ["H", 0.0, 0.3333, 0.2552], ["O", 0.341, 0.6792, 0.6316], ["Nd", 0.8905, 0.7535, 0.7469], ["O", 0.8432, 0.1873, 0.6281], ["Nd", 0.6273, 0.8175, 0.7983], ["O", 0.2646, 0.2314, 0.7377], ["Ga", 0.2739, 0.8002, 0.6549], ["O", 0.2831, 0.1374, 0.8466], ["O", 0.7385, 0.6437, 0.7025], ["O", 0.6694, 0.3301, 0.9664], ["O", 0.6777, 0.5018, 0.9221], ["O", 0.3493, 0.3658, 0.806], ["O", 0.0376, 0.7941, 0.7038], ["Nd", 0.7213, 0.4747, 0.6641], ["O", 0.5571, 0.7367, 0.6832], ["O", 0.1655, 0.8318, 0.629], ["O", 0.3309, 0.6638, 0.9635], ["Nd", 0.5022, 0.3955, 0.8476], ["Nd", 0.7356, 0.2433, 0.7222], ["O", 0.6494, 0.7273, 0.7554], ["O", 0.8405, 0.0585, 0.6787], ["O", 0.1617, 0.8352, 0.9641], ["Nd", 0.2474, 0.0155, 0.7198], ["O", 0.9983, 0.2931, 0.7173], ["O", 0.8921, 0.4642, 0.6943], ["O", 0.0597, 0.2908, 0.7815], ["Nd", 0.9646, 0.6762, 0.8453], ["O", 0.164, 0.4937, 0.9098], ["O", 0.5085, 0.5999, 0.8702], ["Ga", 0.8148, 0.4373, 0.7956], ["O", 0.8484, 0.3759, 0.9144], ["O", 0.4421, 0.4884, 0.7284], ["O", 0.2901, 0.4466, 0.6794], ["O", 0.6298, 0.3038, 0.6286], ["Nd", 0.2086, 0.459, 0.7459], ["Nd", 0.4969, 0.3601, 0.7669], ["Ga", 0.4274, 0.6009, 0.6573], ["O", 0.4845, 0.98, 0.9641], ["O", 0.5164, 0.5217, 0.9646], ["O", 0.8261, 0.6739, 0.6312], ["Nd", 0.0203, 0.8831, 0.9286], ["O", 0.0429, 0.6941, 0.9021], ["Ga", 0.1731, 0.1628, 0.6446], ["Nd", 0.9912, 0.2356, 0.9322], ["O", 0.6665, 0.8262, 0.9643], ["O", 0.5892, 0.2444, 0.8708], ["O", 0.9838, 0.5008, 0.6295], ["O", 0.5039, 0.5181, 0.6319], ["Nd", 0.3719, 0.5096, 0.9232], ["O", 0.0051, 0.4973, 0.8565], ["Ga", 0.8145, 0.4796, 0.9444], ["Nd", 0.2851, 0.7899, 0.9283], ["Nd", 0.1453, 0.4374, 0.8244], ["O", 0.3459, 0.9671, 0.677], ["O", 0.7957, 0.1301, 0.9637], ["Nd", 0.1538, 0.1184, 0.8001], ["O", 0.3012, 0.6014, 0.7896], ["O", 0.0495, 0.1887, 0.8366], ["O", 0.0075, 0.5728, 0.8023], ["Ga", 0.4771, 0.1383, 0.6569], ["O", 0.5134, 0.7925, 0.9141], ["O", 0.8802, 0.1979, 0.8829], ["O", 0.1654, 0.3182, 0.6282], ["O", 0.6075, 0.0734, 0.9136], ["Ga", 0.2232, 0.1289, 0.8837], ["O", 0.0321, 0.0628, 0.8933], ["O", 0.7402, 0.9016, 0.855], ["O", 0.6498, 0.1611, 0.6754], ["O", 0.4908, 0.9317, 0.8025], ["O", 0.0108, 0.006, 0.6291], ["Ga", 0.6857, 0.6602, 0.9435], ["O", 0.4803, 0.1868, 0.8058], ["Ga", 0.0594, 0.6361, 0.7053], ["O", 0.1539, 0.151, 0.6841], ["O", 0.5089, 0.004, 0.6299], ["Ga", 0.7271, 0.2215, 0.889], ["Ga", 0.9127, 0.0716, 0.8624], ["O", 0.7716, 0.7904, 0.9126], ["Nd", 0.2304, 0.7741, 0.7839], ["O", 0.9814, 0.5, 0.9631], ["Ga", 0.9851, 0.1235, 0.7074], ["Ga", 0.5879, 0.666, 0.7172], ["Nd", 0.8504, 0.8464, 0.6688], ["Ga", 0.578, 0.1134, 0.7828], ["O", 0.1342, 0.6331, 0.7409], ["O", 0.1895, 0.837, 0.8316], ["O", 0.773, 0.2456, 0.8031], ["Nd", 0.4889, 0.2209, 0.9285], ["O", 0.2724, 0.0039, 0.9033], ["O", 0.3321, 0.1666, 0.9645], ["O", 0.7117, 0.0741, 0.7594], ["O", 0.7277, 0.5173, 0.8195], ["O", 0.4964, 0.1411, 0.7479], ["Nd", 0.4183, 0.0224, 0.8455], ["Ga", 0.6351, 0.7781, 0.8854], ["Ga", 0.0163, 0.5118, 0.8956], ["O", 0.3337, 0.1621, 0.6298], ["O", 0.1297, 0.918, 0.767], ["Ga", 0.8682, 0.1522, 0.7848], ["O", 0.1835, 0.3454, 0.963], ["O", 0.8688, 0.9835, 0.7953], ["Nd", 0.0386, 0.3856, 0.6636], ["O", 0.7494, 0.439, 0.7584], ["O", 0.1896, 0.6424, 0.6787], ["O", 0.9415, 0.9585, 0.7245], ["O", 0.4763, 0.2819, 0.6855], ["Ga", 0.3451, 0.3329, 0.7004], ["O", 0.9963, 0.0218, 0.9639], ["Ga", 0.6988, 0.0471, 0.6512], ["O", 0.6829, 0.8722, 0.6313], ["O", 0.3504, 0.3085, 0.8984], ["O", 0.8411, 0.67, 0.965], ["Ga", 0.6243, 0.958, 0.9428]]}, "structure_after_r2scan": {"lattice_angstrom": [[9.228, 5.328, 0.0], [-9.228, 5.328, 0.0], [0.0, 0.0, 46.131]], "sites_fractional": [["Si", 0.9967, 0.5009, 0.5955], ["Si", 0.1663, 0.8325, 0.5945], ["Si", 0.9989, 0.9978, 0.5937], ["Si", 0.167, 0.3323, 0.5927], ["Si", 0.3347, 0.6691, 0.595], ["Si", 0.3373, 0.1669, 0.5931], ["Si", 0.5016, 0.5051, 0.596], ["Si", 0.6701, 0.842, 0.5956], ["Si", 0.5031, 0.0021, 0.5938], ["Si", 0.6616, 0.3296, 0.5942], ["Si", 0.8317, 0.6673, 0.5965], ["Si", 0.8385, 0.1735, 0.5933], ["C", 0.1669, 0.6663, 0.5813], ["C", 0.3351, 1.0, 0.5805], ["C", 0.1678, 0.165, 0.5803], ["C", 0.3343, 0.5022, 0.5815], ["C", 0.501, 0.8344, 0.5812], ["C", 0.4994, 0.337, 0.5807], ["C", 0.6679, 0.6719, 0.5822], ["C", 0.8356, 0.0036, 0.5805], ["C", 0.6682, 0.1677, 0.58], ["C", 0.8299, 0.5, 0.5817], ["C", 0.9988, 0.8316, 0.5812], ["C", 0.0033, 0.3381, 0.5802], ["Si", 0.1666, 0.6661, 0.54], ["Si", 0.3338, 0.9998, 0.5395], ["Si", 0.1667, 0.1659, 0.5393], ["Si", 0.3337, 0.5008, 0.5399], ["Si", 0.5002, 0.8333, 0.5399], ["Si", 0.4999, 0.3345, 0.5397], ["Si", 0.667, 0.6677, 0.5405], ["Si", 0.8334, 0.0001, 0.5396], ["Si", 0.6669, 0.1668, 0.5394], ["Si", 0.8325, 0.5001, 0.5403], ["Si", 0.9992, 0.8323, 0.5399], ["Si", 0.0005, 0.3345, 0.5395], ["C", 0.1667, 0.5, 0.5259], ["C", 0.3333, 0.8333, 0.5259], ["C", 0.1667, 1.0, 0.5259], ["C", 0.3333, 0.3333, 0.5259], ["C", 0.5, 0.6667, 0.5259], ["C", 0.5, 0.1667, 0.5259], ["C", 0.6667, 0.5, 0.5259], ["C", 0.8333, 0.8333, 0.5259], ["C", 0.6667, 1.0, 0.5259], ["C", 0.8333, 0.3333, 0.5259], ["C", 0.0, 0.6667, 0.5259], ["C", 0.0, 0.1667, 0.5259], ["Si", 0.1667, 0.5, 0.4849], ["Si", 0.3333, 0.8333, 0.4849], ["Si", 0.1667, 1.0, 0.4849], ["Si", 0.3333, 0.3333, 0.4849], ["Si", 0.5, 0.6667, 0.4849], ["Si", 0.5, 0.1667, 0.4849], ["Si", 0.6667, 0.5, 0.4849], ["Si", 0.8333, 0.8333, 0.4849], ["Si", 0.6667, 1.0, 0.4849], ["Si", 0.8333, 0.3333, 0.4849], ["Si", 0.0, 0.6667, 0.4849], ["Si", 0.0, 0.1667, 0.4849], ["C", 0.1667, 0.6667, 0.4712], ["C", 0.3333, 0.0, 0.4712], ["C", 0.1667, 0.1667, 0.4712], ["C", 0.3333, 0.5, 0.4712], ["C", 0.5, 0.8333, 0.4712], ["C", 0.5, 0.3333, 0.4712], ["C", 0.6667, 0.6667, 0.4712], ["C", 0.8333, 0.0, 0.4712], ["C", 0.6667, 0.1667, 0.4712], ["C", 0.8333, 0.5, 0.4712], ["C", 0.0, 0.8333, 0.4712], ["C", 0.0, 0.3333, 0.4712], ["Si", 0.1667, 0.6667, 0.4303], ["Si", 0.3333, 0.0, 0.4303], ["Si", 0.1667, 0.1667, 0.4303], ["Si", 0.3333, 0.5, 0.4303], ["Si", 0.5, 0.8333, 0.4303], ["Si", 0.5, 0.3333, 0.4303], ["Si", 0.6667, 0.6667, 0.4303], ["Si", 0.8333, 0.0, 0.4303], ["Si", 0.6667, 0.1667, 0.4303], ["Si", 0.8333, 0.5, 0.4303], ["Si", 0.0, 0.8333, 0.4303], ["Si", 0.0, 0.3333, 0.4303], ["C", 1.0, 0.5, 0.4168], ["C", 0.1667, 0.8333, 0.4168], ["C", 0.0, 0.0, 0.4168], ["C", 0.1667, 0.3333, 0.4168], ["C", 0.3333, 0.6667, 0.4168], ["C", 0.3333, 0.1667, 0.4168], ["C", 0.5, 0.5, 0.4168], ["C", 0.6667, 0.8333, 0.4168], ["C", 0.5, 1.0, 0.4168], ["C", 0.6667, 0.3333, 0.4168], ["C", 0.8333, 0.6667, 0.4168], ["C", 0.8333, 0.1667, 0.4168], ["Si", 1.0, 0.5, 0.3757], ["Si", 0.1667, 0.8333, 0.3757], ["Si", 0.0, 0.0, 0.3757], ["Si", 0.1667, 0.3333, 0.3757], ["Si", 0.3333, 0.6667, 0.3757], ["Si", 0.3333, 0.1667, 0.3757], ["Si", 0.5, 0.5, 0.3757], ["Si", 0.6667, 0.8333, 0.3757], ["Si", 0.5, 1.0, 0.3757], ["Si", 0.6667, 0.3333, 0.3757], ["Si", 0.8333, 0.6667, 0.3757], ["Si", 0.8333, 0.1667, 0.3757], ["C", 0.1667, 0.6667, 0.3621], ["C", 0.3333, 0.0, 0.3621], ["C", 0.1667, 0.1667, 0.3621], ["C", 0.3333, 0.5, 0.3621], ["C", 0.5, 0.8333, 0.3621], ["C", 0.5, 0.3333, 0.3621], ["C", 0.6667, 0.6667, 0.3621], ["C", 0.8333, 0.0, 0.3621], ["C", 0.6667, 0.1667, 0.3621], ["C", 0.8333, 0.5, 0.3621], ["C", 0.0, 0.8333, 0.3621], ["C", 0.0, 0.3333, 0.3621], ["H", 0.1667, 0.6667, 0.3389], ["H", 0.3333, 0.0, 0.3389], ["H", 0.1667, 0.1667, 0.3389], ["H", 0.3333, 0.5, 0.3389], ["H", 0.5, 0.8333, 0.3389], ["H", 0.5, 0.3333, 0.3389], ["H", 0.6667, 0.6667, 0.3389], ["H", 0.8333, 0.0, 0.3389], ["H", 0.6667, 0.1667, 0.3389], ["H", 0.8333, 0.5, 0.3389], ["H", 0.0, 0.8333, 0.3389], ["H", 0.0, 0.3333, 0.3389], ["Si", 0.9972, 0.4995, 0.9989], ["Si", 0.167, 0.8325, 0.9986], ["Si", 0.0005, 0.0007, 0.9983], ["Si", 0.1682, 0.3331, 0.9987], ["Si", 0.3314, 0.6637, 0.9981], ["Si", 0.3317, 0.1672, 0.9992], ["Si", 0.5034, 0.5015, 0.9998], ["Si", 0.6652, 0.8339, 0.9998], ["Si", 0.4935, 0.9965, 0.0017], ["Si", 0.664, 0.3286, 0.0017], ["Si", 0.8351, 0.6674, 0.0004], ["Si", 0.8311, 0.164, 0.0006], ["C", 0.1657, 0.6649, 0.0124], ["C", 0.3299, 0.9995, 0.0136], ["C", 0.1652, 0.1662, 0.013], ["C", 0.3348, 0.4996, 0.0125], ["C", 0.4973, 0.8306, 0.0134], ["C", 0.4994, 0.3335, 0.0136], ["C", 0.6683, 0.6685, 0.013], ["C", 0.8335, 0.9989, 0.0133], ["C", 0.6644, 0.1625, 0.0143], ["C", 0.8316, 0.499, 0.0136], ["C", 0.0009, 0.8341, 0.0126], ["C", 0.9994, 0.3328, 0.0123], ["Si", 0.1666, 0.6663, 0.0538], ["Si", 0.3321, 0.9997, 0.0545], ["Si", 0.1661, 0.1664, 0.054], ["Si", 0.3335, 0.4998, 0.054], ["Si", 0.4992, 0.8323, 0.0544], ["Si", 0.4994, 0.3334, 0.0545], ["Si", 0.6669, 0.6671, 0.0544], ["Si", 0.8336, 0.9997, 0.0544], ["Si", 0.6663, 0.1657, 0.055], ["Si", 0.8333, 0.5002, 0.0546], ["Si", 0.0006, 0.8339, 0.0541], ["Si", 0.0, 0.3332, 0.054], ["C", 0.1667, 0.5, 0.0681], ["C", 0.3333, 0.8333, 0.0681], ["C", 0.1667, 1.0, 0.0681], ["C", 0.3333, 0.3333, 0.0681], ["C", 0.5, 0.6667, 0.0681], ["C", 0.5, 0.1667, 0.0681], ["C", 0.6667, 0.5, 0.0681], ["C", 0.8333, 0.8333, 0.0681], ["C", 0.6667, 1.0, 0.0681], ["C", 0.8333, 0.3333, 0.0681], ["C", 0.0, 0.6667, 0.0681], ["C", 0.0, 0.1667, 0.0681], ["Si", 0.1667, 0.5, 0.1092], ["Si", 0.3333, 0.8333, 0.1092], ["Si", 0.1667, 1.0, 0.1092], ["Si", 0.3333, 0.3333, 0.1092], ["Si", 0.5, 0.6667, 0.1092], ["Si", 0.5, 0.1667, 0.1092], ["Si", 0.6667, 0.5, 0.1092], ["Si", 0.8333, 0.8333, 0.1092], ["Si", 0.6667, 1.0, 0.1092], ["Si", 0.8333, 0.3333, 0.1092], ["Si", 0.0, 0.6667, 0.1092], ["Si", 0.0, 0.1667, 0.1092], ["C", 0.1667, 0.6667, 0.1228], ["C", 0.3333, 0.0, 0.1228], ["C", 0.1667, 0.1667, 0.1228], ["C", 0.3333, 0.5, 0.1228], ["C", 0.5, 0.8333, 0.1228], ["C", 0.5, 0.3333, 0.1228], ["C", 0.6667, 0.6667, 0.1228], ["C", 0.8333, 0.0, 0.1228], ["C", 0.6667, 0.1667, 0.1228], ["C", 0.8333, 0.5, 0.1228], ["C", 0.0, 0.8333, 0.1228], ["C", 0.0, 0.3333, 0.1228], ["Si", 0.1667, 0.6667, 0.1638], ["Si", 0.3333, 0.0, 0.1638], ["Si", 0.1667, 0.1667, 0.1638], ["Si", 0.3333, 0.5, 0.1638], ["Si", 0.5, 0.8333, 0.1638], ["Si", 0.5, 0.3333, 0.1638], ["Si", 0.6667, 0.6667, 0.1638], ["Si", 0.8333, 0.0, 0.1638], ["Si", 0.6667, 0.1667, 0.1638], ["Si", 0.8333, 0.5, 0.1638], ["Si", 0.0, 0.8333, 0.1638], ["Si", 0.0, 0.3333, 0.1638], ["C", 1.0, 0.5, 0.1773], ["C", 0.1667, 0.8333, 0.1773], ["C", 0.0, 0.0, 0.1773], ["C", 0.1667, 0.3333, 0.1773], ["C", 0.3333, 0.6667, 0.1773], ["C", 0.3333, 0.1667, 0.1773], ["C", 0.5, 0.5, 0.1773], ["C", 0.6667, 0.8333, 0.1773], ["C", 0.5, 1.0, 0.1773], ["C", 0.6667, 0.3333, 0.1773], ["C", 0.8333, 0.6667, 0.1773], ["C", 0.8333, 0.1667, 0.1773], ["Si", 1.0, 0.5, 0.2183], ["Si", 0.1667, 0.8333, 0.2183], ["Si", 0.0, 0.0, 0.2183], ["Si", 0.1667, 0.3333, 0.2183], ["Si", 0.3333, 0.6667, 0.2183], ["Si", 0.3333, 0.1667, 0.2183], ["Si", 0.5, 0.5, 0.2183], ["Si", 0.6667, 0.8333, 0.2183], ["Si", 0.5, 1.0, 0.2183], ["Si", 0.6667, 0.3333, 0.2183], ["Si", 0.8333, 0.6667, 0.2183], ["Si", 0.8333, 0.1667, 0.2183], ["C", 0.1667, 0.6667, 0.232], ["C", 0.3333, 0.0, 0.232], ["C", 0.1667, 0.1667, 0.232], ["C", 0.3333, 0.5, 0.232], ["C", 0.5, 0.8333, 0.232], ["C", 0.5, 0.3333, 0.232], ["C", 0.6667, 0.6667, 0.232], ["C", 0.8333, 0.0, 0.232], ["C", 0.6667, 0.1667, 0.232], ["C", 0.8333, 0.5, 0.232], ["C", 0.0, 0.8333, 0.232], ["C", 0.0, 0.3333, 0.232], ["H", 0.1667, 0.6667, 0.2552], ["H", 0.3333, 0.0, 0.2552], ["H", 0.1667, 0.1667, 0.2552], ["H", 0.3333, 0.5, 0.2552], ["H", 0.5, 0.8333, 0.2552], ["H", 0.5, 0.3333, 0.2552], ["H", 0.6667, 0.6667, 0.2552], ["H", 0.8333, 0.0, 0.2552], ["H", 0.6667, 0.1667, 0.2552], ["H", 0.8333, 0.5, 0.2552], ["H", 0.0, 0.8333, 0.2552], ["H", 0.0, 0.3333, 0.2552], ["O", 0.3419, 0.6765, 0.632], ["Nd", 0.8994, 0.774, 0.749], ["O", 0.8495, 0.1872, 0.6286], ["Nd", 0.6112, 0.7633, 0.8024], ["O", 0.2723, 0.2094, 0.7358], ["Ga", 0.2704, 0.7961, 0.6555], ["O", 0.2948, 0.1183, 0.8468], ["O", 0.7526, 0.6382, 0.7021], ["O", 0.6638, 0.3153, 0.9663], ["O", 0.6853, 0.468, 0.9205], ["O", 0.3638, 0.325, 0.8001], ["O", 0.0546, 0.7647, 0.7146], ["Nd", 0.7477, 0.4714, 0.6651], ["O", 0.5672, 0.7242, 0.6841], ["O", 0.1648, 0.8291, 0.6294], ["O", 0.332, 0.6609, 0.9626], ["Nd", 0.514, 0.3628, 0.8416], ["Nd", 0.7565, 0.2183, 0.7204], ["O", 0.6488, 0.7025, 0.7568], ["O", 0.8383, 0.0597, 0.6804], ["O", 0.1696, 0.8336, 0.9631], ["Nd", 0.2495, 0.9931, 0.7201], ["O", 0.0205, 0.2857, 0.7182], ["O", 0.9047, 0.4447, 0.696], ["O", 0.0662, 0.2455, 0.7828], ["Nd", 0.9709, 0.6367, 0.8431], ["O", 0.1377, 0.4022, 0.9061], ["O", 0.5358, 0.58, 0.8543], ["Ga", 0.8194, 0.3898, 0.7956], ["O", 0.8496, 0.3405, 0.914], ["O", 0.452, 0.4652, 0.7287], ["O", 0.2981, 0.4442, 0.6797], ["O", 0.635, 0.3084, 0.6291], ["Nd", 0.2283, 0.4208, 0.7508], ["Nd", 0.5012, 0.3139, 0.7621], ["Ga", 0.4314, 0.598, 0.6574], ["O", 0.4874, 0.9903, 0.9657], ["O", 0.5198, 0.5152, 0.9635], ["O", 0.8249, 0.6685, 0.6324], ["Nd", 0.0183, 0.8453, 0.9283], ["O", 0.0694, 0.6691, 0.9051], ["Ga", 0.1718, 0.1553, 0.6434], ["Nd", 0.9993, 0.1856, 0.9304], ["O", 0.6617, 0.84, 0.9637], ["O", 0.5843, 0.2058, 0.8706], ["O", 0.984, 0.4952, 0.6306], ["O", 0.504, 0.5171, 0.6315], ["Nd", 0.3499, 0.489, 0.9271], ["O", 0.0116, 0.4647, 0.8583], ["Ga", 0.8167, 0.4426, 0.9432], ["Nd", 0.3248, 0.8132, 0.9273], ["Nd", 0.1301, 0.3981, 0.8245], ["O", 0.3454, 0.9665, 0.6766], ["O", 0.8176, 0.1498, 0.9642], ["Nd", 0.162, 0.09, 0.8018], ["O", 0.3093, 0.5714, 0.7946], ["O", 0.0475, 0.152, 0.8386], ["O", 0.0151, 0.532, 0.8019], ["Ga", 0.4817, 0.141, 0.6568], ["O", 0.4565, 0.7152, 0.9025], ["O", 0.8524, 0.1289, 0.8875], ["O", 0.1652, 0.3146, 0.6284], ["O", 0.5874, 0.0375, 0.9154], ["Ga", 0.2302, 0.1118, 0.884], ["O", 0.0328, 0.0226, 0.8934], ["O", 0.7315, 0.8716, 0.8525], ["O", 0.6511, 0.1584, 0.6755], ["O", 0.4894, 0.8946, 0.8002], ["O", 0.0045, 0.9994, 0.6298], ["Ga", 0.6822, 0.6202, 0.9396], ["O", 0.5014, 0.1602, 0.8038], ["Ga", 0.0729, 0.6082, 0.7106], ["O", 0.1687, 0.1508, 0.6827], ["O", 0.5124, 0.0067, 0.6299], ["Ga", 0.72, 0.1847, 0.8899], ["Ga", 0.9058, 0.0315, 0.8629], ["O", 0.7486, 0.7514, 0.9099], ["Nd", 0.2303, 0.7365, 0.7839], ["O", 0.9826, 0.498, 0.9635], ["Ga", 0.0013, 0.1193, 0.705], ["Ga", 0.5954, 0.6443, 0.718], ["Nd", 0.824, 0.8347, 0.6677], ["Ga", 0.578, 0.072, 0.7787], ["O", 0.1676, 0.5948, 0.7423], ["O", 0.1915, 0.8139, 0.8301], ["O", 0.7956, 0.2098, 0.8065], ["Nd", 0.484, 0.2093, 0.9284], ["O", 0.2745, 0.9883, 0.9061], ["O", 0.3362, 0.1742, 0.9644], ["O", 0.7252, 0.0569, 0.758], ["O", 0.744, 0.4833, 0.8189], ["O", 0.4847, 0.0932, 0.7452], ["Nd", 0.4236, 0.9983, 0.8416], ["Ga", 0.6138, 0.7318, 0.8804], ["Ga", 0.028, 0.4819, 0.8975], ["O", 0.3347, 0.1592, 0.6295], ["O", 0.1401, 0.9014, 0.7696], ["Ga", 0.8708, 0.1084, 0.7855], ["O", 0.1726, 0.3374, 0.9633], ["O", 0.8686, 0.9343, 0.7926], ["Nd", 0.0578, 0.3914, 0.6642], ["O", 0.746, 0.3709, 0.7587], ["O", 0.1913, 0.6375, 0.679], ["O", 0.9544, 0.9444, 0.7172], ["O", 0.4969, 0.2921, 0.6836], ["Ga", 0.3534, 0.3227, 0.6983], ["O", 0.9988, 0.0023, 0.9624], ["Ga", 0.7018, 0.0504, 0.6508], ["O", 0.6802, 0.8704, 0.6315], ["O", 0.3504, 0.2913, 0.9007], ["O", 0.839, 0.6684, 0.9639], ["Ga", 0.6487, 0.994, 0.9492]]}, "definitions": "The barrier for holes is the channel's valence edge less the insulator's, and that for electrons is the insulator's conduction edge less the channel's. By our own rule, the glass's valence edge passes over one filled level for every 20 anions, which in oxides usually puts it 0.2 to 0.7 eV under the highest, and with nitrogen can put it further. Its conduction edge passes over up to as many empty levels that are spread over fewer than ten atoms.", "run_times": ["r²SCAN and HSE06 on the channel's crystal in our DFT code (8 atoms): 8 s on 16 vCPUs (Intel Xeon).", "melt, quench and vibrations of the glass with PET-MAD, 6 runs (105 atoms): 993 to 2,172 s each on 4 vCPUs (AMD EPYC, Intel Xeon).", "r²SCAN relaxation of the glass in our DFT code, 6 runs (105 atoms): 308 to 794 s each on 16 vCPUs (AMD EPYC, Intel Xeon).", "levels of the glass in our DFT code, once with HSE06 and twice with dielectric-dependent PBE0, 6 runs (105 atoms): 303 to 572 s each on 16 vCPUs (AMD EPYC, Intel Xeon).", "melt and quench of the insulator on the channel with PET-MAD, 10 runs (280 atoms): 1,232 to 1,582 s each on 16 vCPUs (AMD EPYC).", "r²SCAN relaxation of the stack in our DFT code, 10 runs (376 atoms): 237 to 1,007 s each on 16 vCPUs (Intel Xeon)."]}